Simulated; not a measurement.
{"material": "amorphous SiO₂/largely crystalline HfO₂ with an oxide layer of 50% Ce and 50% In", "family": "dipole layers between amorphous silica and largely crystalline hafnia", "design": {"dopant": "Ce", "codopant": "In", "share": 50}, "added_cations_1e14_per_cm2": {"Ce": 3.63, "In": 3.63}, "method": "Learned potentials made this structure. NEP89 quenched the two films, and PET-MAD relaxed them, and then, with every mass set to 25 u, melted the middle of the stack at 5000 K, held it at 3200 K for 4.5 ps, cooled it to 1400 K in 9 ps and then to 100 K, and relaxed it. r²SCAN at 500 eV (PAW, Γ point, dipole correction) then relaxed it for up to 12 steps, towards 0.12 eV/Å. Atoms tagged 0 stayed where the potentials put them, and those tagged 2 moved as one body. The undoped stacks' and crystalline oxides' values were calculated beforehand in the DFT code, with the same PAW files. A threshold shift is the vacuum step of a blank, which is the same stack with a layer of HfO₂, less this stack's.", "check_against_measurements": "This method missed its check: for six elements, differences between mean shifts were 0.32 V off, where 0.25 was allowed and predicting no change gives 0.44. That supports a large change's direction, and not its size. The other quantities are unchecked. No measured shift was compared for Ce. No measured shift was compared for In.", "limits": "There is no silicon channel, gate metal or fixed charge, and the layer was put at the interface by hand. The potentials have no explicit long-range electrostatics. PET-MAD's energies favour large dipoles more than r²SCAN's do, so it probably exaggerates differences between layers. The slab's free faces can set its gap. The melt's height is fixed by an assumed volume for each oxide, which the added thickness mostly repeats.", "note": "This is one small glass. Its step scatters from glass to glass by 0.6 to 1.2 V, depending on the layer, so only the mean of many is a prediction. A state's shares are as the DFT code divides it among the atoms, and another division would give other shares.", "zero_of_the_shifts": "The blank only adds HfO₂ to HfO₂, which should shift nothing, yet its vacuum step lies 0.26 ± 0.05 V from that of the stack with no layer, for an unknown cause. So the zero of these shifts is unsure by about that much, and those from the blank were mostly more negative than the measured ones.", "threshold_shift_of_all_cells_V": {"mean": -0.339, "standard_error": 0.061, "cells": 121, "mean_from_the_stack_with_no_layer": -0.083}, "r2SCAN": {"vacuum_step_hafnia_less_silica_eV": -1.57, "slab_gap_eV": 1.503, "highest_filled_state_shares": {"O": 0.95, "Si": 0.01, "Hf": 0.03, "Ce": 0.01, "In": 0.01}, "lowest_empty_state_shares": {"O": 0.04, "Si": 0.0, "Hf": 0.0, "Ce": 0.96, "In": 0.0}, "threshold_shift_V": 0.341, "largest_force_left_eV_per_angstrom": 0.107, "dopants": {"Ce": {"effective_coordination_number": 5.28, "oxygen_bond_angstrom": 2.261, "share_of_its_oxygens_on_Si": 0.19, "share_of_its_oxygens_on_Hf": 0.9}, "In": {"effective_coordination_number": 4.68, "oxygen_bond_angstrom": 2.132, "share_of_its_oxygens_on_Si": 0.48, "share_of_its_oxygens_on_Hf": 0.57}}, "Si_O_Si_bridges": 40, "oxygens_on_one_Si": 16, "O_O_bonds": 0}, "structure_from_the_learned_potentials": {"cell_angstrom": [10.5, 10.5, 29.0], "elements": "O Si O O Si Si O O O O O Si O Si O Si O O Si O O O O Si Si O Si O Si O Si O O O Si Si O O Si O O O Si O Si O Si Si Si O O O Si Si O O O Si O O O O O O O Si O O O O O O O O O Hf Hf O O O O O O O O Hf O O O O O O O Hf O O O O O O Hf Hf O O O O Hf O Hf Hf O O O Hf Hf O O O O Hf O O O Hf O Hf O O O Hf Hf Hf O Hf O Hf O Hf Hf Hf Hf O O Hf O O Ce O O O Ce O In In Ce O O In O O O O O O In Ce", "tags": "1000001100100110001011011011110010101011100100010011000011100010000010102122111222221221122212122111122111111221111212211121222222222211112211111111111111111111111111", "positions_angstrom": [[8.508, 9.188, 9.452], [5.124, 1.172, 6.068], [5.323, 3.706, 8.406], [8.865, 1.651, 5.771], [7.66, 2.62, 6.29], [10.136, 1.412, 6.741], [4.813, 3.919, 11.556], [3.714, 1.771, 9.833], [8.237, 4.099, 6.038], [4.528, 6.225, 8.412], [2.872, 4.772, 19.606], [8.641, 9.618, 7.898], [7.549, 8.554, 5.046], [8.959, 2.041, 13.525], [7.634, 1.662, 16.764], [0.167, 6.698, 8.432], [8.772, 8.165, 7.196], [3.753, 8.69, 8.873], [2.375, 0.879, 9.416], [9.89, 0.076, 7.62], [10.358, 3.968, 10.184], [2.718, 7.362, 11.007], [0.75, 8.021, 7.636], [7.059, 7.034, 13.101], [3.271, 8.786, 10.46], [2.434, 0.303, 7.932], [7.296, 8.871, 10.505], [7.444, 7.882, 11.766], [3.637, 3.096, 10.825], [3.117, 4.28, 9.749], [5.025, 7.752, 8.457], [9.002, 6.321, 5.228], [6.362, 2.009, 10.141], [10.246, 2.674, 7.77], [5.49, 4.438, 12.965], [6.013, 2.256, 8.603], [1.882, 5.128, 12.584], [3.163, 4.462, 7.009], [10.232, 2.58, 9.438], [6.688, 5.491, 12.627], [7.158, 10.366, 11.14], [3.552, 1.296, 5.688], [1.809, 5.321, 6.707], [8.384, 9.12, 16.99], [9.44, 5.14, 6.256], [1.423, 5.681, 8.26], [2.34, 0.419, 6.322], [3.316, 1.472, 15.881], [8.935, 7.883, 5.588], [7.305, 10.165, 7.174], [2.234, 10.103, 10.446], [5.021, 6.507, 17.963], [4.047, 4.688, 8.401], [1.264, 8.144, 6.087], [5.156, 1.198, 7.706], [0.493, 4.634, 5.986], [6.137, 8.142, 9.583], [7.685, 1.387, 10.874], [9.006, 1.608, 9.949], [9.471, 5.82, 7.734], [0.996, 1.225, 5.916], [10.416, 8.448, 5.183], [7.784, 6.419, 18.988], [2.024, 6.709, 5.84], [6.22, 2.295, 5.578], [6.49, 9.203, 6.125], [7.465, 2.416, 7.894], [5.609, 8.139, 6.981], [0.0, 6.939, 9.986], [2.268, 9.375, 5.8], [1.097, 1.748, 9.733], [5.518, 10.246, 5.391], [4.351, 5.004, 23.904], [0.901, 4.304, 15.183], [6.835, 10.253, 22.136], [8.31, 3.254, 23.523], [9.67, 6.911, 19.675], [0.062, 7.245, 17.91], [8.311, 7.092, 14.118], [1.585, 3.25, 22.137], [4.353, 8.502, 23.9], [6.832, 3.254, 22.14], [9.558, 3.262, 21.936], [4.353, 1.503, 23.9], [5.456, 4.961, 20.231], [5.72, 5.004, 22.43], [4.31, 10.255, 21.943], [3.004, 8.738, 18.955], [0.084, 8.529, 15.58], [1.585, 6.75, 22.139], [1.911, 1.498, 23.95], [9.605, 1.505, 23.889], [5.327, 3.17, 18.286], [0.472, 5.001, 22.422], [2.703, 2.653, 16.801], [7.165, 8.504, 23.951], [1.91, 4.998, 23.952], [0.411, 1.546, 20.255], [0.378, 8.456, 20.373], [5.414, 1.501, 20.371], [8.93, 7.293, 15.996], [0.475, 8.499, 22.42], [4.307, 6.756, 21.945], [0.097, 1.656, 16.239], [6.851, 7.295, 16.39], [2.37, 9.129, 13.658], [1.383, 1.59, 17.922], [0.184, 3.271, 18.139], [4.065, 3.167, 19.814], [0.475, 1.5, 22.419], [7.166, 1.502, 23.95], [5.927, 3.103, 13.721], [2.734, 1.664, 14.33], [4.191, 10.224, 19.755], [5.206, 6.412, 15.7], [1.911, 8.501, 23.951], [8.522, 1.228, 19.607], [6.834, 6.753, 22.141], [1.588, 10.251, 22.134], [9.597, 3.168, 19.82], [4.918, 1.487, 15.794], [8.421, 8.752, 19.731], [9.604, 5.006, 23.896], [6.417, 2.782, 15.59], [9.605, 8.502, 23.891], [8.311, 6.752, 23.524], [4.305, 3.259, 21.945], [9.558, 6.754, 21.935], [7.163, 5.003, 23.954], [3.056, 3.249, 23.529], [8.311, 10.252, 23.521], [5.722, 1.503, 22.429], [9.561, 10.254, 21.935], [3.058, 10.249, 23.527], [5.604, 10.303, 18.349], [1.615, 3.411, 13.602], [3.006, 1.434, 19.34], [6.477, 4.961, 18.421], [3.057, 6.749, 23.529], [5.723, 8.504, 22.428], [9.819, 10.205, 19.829], [9.001, 5.382, 16.531], [5.326, 8.471, 20.278], [9.916, 3.666, 16.211], [0.426, 10.268, 18.137], [7.893, 3.654, 18.941], [1.608, 8.594, 16.939], [5.678, 7.498, 13.911], [8.833, 0.535, 14.055], [2.615, 0.17, 16.615], [3.216, 7.339, 13.327], [8.48, 3.078, 14.74], [9.148, 0.23, 16.032], [2.995, 0.331, 12.662], [3.69, 6.682, 19.737], [7.985, 2.176, 12.235], [4.435, 5.231, 13.967], [1.206, 5.462, 10.693], [2.7, 2.437, 11.976], [6.099, 4.626, 16.306], [10.366, 5.055, 20.271], [4.214, 9.334, 11.696], [3.382, 7.267, 15.62], [10.471, 2.518, 13.114], [6.759, 1.612, 18.67], [6.775, 8.417, 18.377]]}, "structure_after_r2SCAN": {"cell_angstrom": [10.5, 10.5, 29.0], "elements": "O Si O O Si Si O O O O O Si O Si O Si O O Si O O O O Si Si O Si O Si O Si O O O Si Si O O Si O O O Si O Si O Si Si Si O O O Si Si O O O Si O O O O O O O Si O O O O O O O O O Hf Hf O O O O O O O O Hf O O O O O O O Hf O O O O O O Hf Hf O O O O Hf O Hf Hf O O O Hf Hf O O O O Hf O O O Hf O Hf O O O Hf Hf Hf O Hf O Hf O Hf Hf Hf Hf O O Hf O O Ce O O O Ce O In In Ce O O In O O O O O O In Ce", "tags": "1000001100100110001011011011110010101011100100010011000011100010000010102122111222221221122212122111122111111221111212211121222222222211112211111111111111111111111111", "positions_angstrom": [[8.513, 9.151, 9.443], [5.124, 1.172, 6.068], [5.323, 3.706, 8.406], [8.865, 1.651, 5.771], [7.66, 2.62, 6.29], [10.136, 1.412, 6.741], [4.882, 3.864, 11.432], [3.717, 1.742, 9.792], [8.237, 4.099, 6.038], [4.528, 6.225, 8.412], [2.867, 4.396, 19.434], [8.641, 9.618, 7.898], [7.549, 8.554, 5.046], [9.057, 1.867, 13.432], [7.594, 1.22, 16.532], [0.167, 6.698, 8.432], [8.772, 8.165, 7.196], [3.753, 8.69, 8.873], [2.367, 0.862, 9.416], [9.89, 0.076, 7.62], [10.324, 3.936, 10.189], [2.713, 7.332, 10.972], [0.75, 8.021, 7.636], [7.104, 6.869, 13.038], [3.266, 8.764, 10.447], [2.434, 0.303, 7.932], [7.31, 8.806, 10.498], [7.453, 7.773, 11.731], [3.656, 3.059, 10.774], [3.106, 4.262, 9.738], [5.025, 7.752, 8.457], [9.002, 6.321, 5.228], [6.375, 1.945, 10.126], [10.246, 2.674, 7.77], [5.549, 4.259, 12.869], [6.013, 2.256, 8.603], [1.903, 5.098, 12.568], [3.163, 4.462, 7.009], [10.224, 2.55, 9.434], [6.751, 5.319, 12.577], [7.168, 10.297, 11.137], [3.552, 1.296, 5.688], [1.809, 5.321, 6.707], [8.351, 8.832, 16.922], [9.44, 5.14, 6.256], [1.423, 5.681, 8.26], [2.34, 0.419, 6.322], [3.305, 1.248, 15.83], [8.935, 7.883, 5.588], [7.305, 10.165, 7.174], [2.241, 10.091, 10.462], [4.989, 6.141, 17.797], [4.047, 4.688, 8.401], [1.264, 8.144, 6.087], [5.156, 1.198, 7.706], [0.493, 4.634, 5.986], [6.133, 8.11, 9.586], [7.702, 1.309, 10.837], [9.01, 1.541, 9.899], [9.471, 5.82, 7.734], [0.996, 1.225, 5.916], [10.416, 8.448, 5.183], [7.769, 6.048, 18.833], [2.024, 6.709, 5.84], [6.22, 2.295, 5.578], [6.49, 9.203, 6.125], [7.465, 2.416, 7.894], [5.609, 8.139, 6.981], [-0.01, 6.928, 9.988], [2.268, 9.375, 5.8], [1.102, 1.742, 9.743], [5.518, 10.246, 5.391], [4.31, 4.618, 23.727], [1.017, 4.085, 15.214], [6.794, 9.867, 21.959], [8.269, 2.868, 23.346], [9.646, 6.532, 19.508], [-0.01, 6.938, 17.71], [8.369, 6.902, 14.033], [1.544, 2.864, 21.96], [4.312, 8.116, 23.723], [6.791, 2.868, 21.964], [9.516, 2.876, 21.759], [4.312, 1.117, 23.724], [5.437, 4.581, 20.054], [5.679, 4.618, 22.254], [4.269, 9.869, 21.766], [2.987, 8.358, 18.75], [0.022, 8.372, 15.471], [1.544, 6.364, 21.962], [1.87, 1.112, 23.774], [9.564, 1.119, 23.712], [5.338, 2.798, 18.118], [0.43, 4.615, 22.245], [2.741, 2.359, 16.864], [7.124, 8.118, 23.775], [1.869, 4.612, 23.775], [0.369, 1.166, 20.059], [0.357, 8.076, 20.193], [5.406, 1.114, 20.185], [8.944, 7.006, 15.942], [0.434, 8.113, 22.243], [4.265, 6.37, 21.768], [0.095, 1.356, 16.163], [6.875, 6.934, 16.29], [2.418, 8.988, 13.651], [1.343, 1.254, 17.864], [0.208, 2.971, 18.049], [4.061, 2.785, 19.629], [0.434, 1.114, 22.242], [7.124, 1.116, 23.774], [5.942, 2.882, 13.576], [2.678, 1.54, 14.314], [4.146, 9.855, 19.597], [5.204, 6.104, 15.594], [1.87, 8.115, 23.774], [8.477, 0.847, 19.429], [6.793, 6.367, 21.964], [1.546, 9.865, 21.957], [9.548, 2.796, 19.658], [4.896, 1.231, 15.641], [8.381, 8.353, 19.628], [9.562, 4.62, 23.72], [6.454, 2.465, 15.428], [9.564, 8.116, 23.715], [8.27, 6.366, 23.347], [4.264, 2.873, 21.769], [9.517, 6.368, 21.758], [7.122, 4.617, 23.777], [3.015, 2.863, 23.353], [8.27, 9.866, 23.344], [5.681, 1.117, 22.252], [9.52, 9.868, 21.758], [3.016, 9.863, 23.35], [5.531, 9.924, 18.169], [1.675, 3.341, 13.546], [2.972, 1.05, 19.269], [6.475, 4.596, 18.253], [3.016, 6.363, 23.353], [5.682, 8.118, 22.252], [9.77, 9.812, 19.65], [9.011, 5.071, 16.394], [5.27, 8.092, 20.108], [9.984, 3.39, 16.14], [0.432, 9.901, 17.991], [7.907, 3.275, 18.674], [1.629, 8.329, 16.769], [5.701, 7.293, 13.837], [9.009, 0.326, 13.858], [2.615, -0.095, 16.501], [3.301, 7.23, 13.225], [8.524, 2.818, 14.684], [9.215, -0.141, 15.827], [2.979, 0.233, 12.665], [3.668, 6.296, 19.574], [8.05, 2.088, 12.188], [4.469, 5.005, 13.882], [1.168, 5.425, 10.69], [2.79, 2.396, 11.974], [6.112, 4.298, 16.158], [10.326, 4.683, 20.107], [4.227, 9.273, 11.683], [3.401, 7.032, 15.495], [10.542, 2.444, 13.052], [6.733, 1.201, 18.435], [6.745, 8.071, 18.25]]}, "run_times": ["melt and quench of 2 cells with the learned potential PET-MAD, 64 runs (166 atoms): 2,064 to 6,425 s each on 4 vCPUs (AMD EPYC, Intel Xeon).", "r²SCAN relaxation, 127 runs (166 atoms): 439 to 4,465 s each on 16 vCPUs (AMD EPYC, Intel Xeon).", "HSE06 single point, 4 runs (166 atoms): 802 to 1,595 s each on 16 vCPUs (AMD EPYC, Intel Xeon).", "r²SCAN relaxation, with no result as it passed its time limit: 21,604 s on 16 vCPUs (AMD EPYC)."]}